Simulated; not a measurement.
{"formula": "AgMgAsO4", "space_group": "I-4", "property": "point defect", "of": {"defect": "Mg on As's site"}, "method": {"name": "r²SCAN supercell at one k-point, searched from several starting structures in PBEsol, corrected for its size, and set against HSE06's band edges", "program": "VASP 6.6.1, with our DFT code for the band edges and the permittivity, and pydefect 0.10.1 for the correction"}, "notes": ["Charges from +1 to −3 were calculated, in a supercell of 56 atoms whose images lie 10.5 Å apart. There, at one mean-value k-point, away from Γ, VASP relaxed 18 defect structures with PBEsol, and then, with r²SCAN, the best at each charge that the defect held. A relaxation stops, often at its first step in the second functional, once it is predicted to gain under 4 meV more in the first or 8 meV in the second, and that gain is counted. One that runs out of steps may have up to 50 meV left. The size correction (after Kumagai and Oba) uses a static permittivity of 5.5 to 7.8 by axis.", "The remaining notes are on the crystal's structure and ground state.", "r²SCAN puts Cu's and Ag's filled d levels too high, so such a compound's gap is typically 0.8 to 1.5 eV too narrow, and can close."], "caution": "Some of these results are doubtful; see the notes after them.", "structure": {"cell": {"a": 5.25, "c": 7.857}, "sites": [["Ag", "2a", 0, 0, 0], ["Mg", "2b", 0, 0, 0.5], ["As", "2c", 0, 0.5, 0.25], ["O", "8g", 0.1494, 0.2806, 0.3713]], "relaxed_in": "r²SCAN", "starting_structure": "a calculated one from the Alexandria database"}, "values": {"host_band_gap_eV": 3.52, "stable_charges": [0, -1, -2], "further_charges_may_be_stable": true, "transition_levels": [{"charges": "0/-1", "above_valence_band_eV": 1.77, "below_conduction_band_eV": 1.74}, {"charges": "-1/-2", "above_valence_band_eV": 2.98, "below_conduction_band_eV": 0.54}], "formation_energy_with_fermi_level_at_valence_band_top_eV": {"0": 6.21, "-1": 7.98, "-2": 10.96, "-3": 15.17}, "formation_energy_with_fermi_level_in_mid_gap_eV": 6.21, "growth_for_these_energies": {"chemical_potentials_from_elements_at_0_K_eV": {"Mg": -5.69, "As": -2.32}, "in_equilibrium_with": ["the phases into which the crystal would decompose, in its place", "elemental Ag", "solid AgMg₄(AsO₄)₃ (structure by analogy)", "solid Ag₃AsO₄ (structure by analogy)", "solid MgAs₂O₆ (structure by analogy)"]}, "unpaired_electrons": {"0": null, "-1": null, "-2": 1}, "capture_of_a_carrier": {"charge_before": -1, "captures": "hole", "zero_phonon_line_eV": 1.77, "relaxation_energy_eV": 0.61, "mean_phonon_energy_meV": 36, "huang_rhys_factor": null, "classical_barrier_to_nonradiative_capture_eV": 0.55, "emission_peak_if_radiative_eV": 1.16, "emission_width_at_300_K_eV": 0.45}}, "ground_state": {"method": "r²SCAN", "program": "our DFT code", "energy_above_hull_meV_per_atom": 55, "magnetic_order": "none"}, "notes_on_the_results": {"notes": ["Aligned by the mean electrostatic potential, HSE06's valence-band top lies 0.94 eV below r²SCAN's, and its conduction-band bottom 0.45 eV above r²SCAN's, whose gap is 2.12 eV with the supercell's settings. Unless it is said below, a deep level stays put while those edges move, so its depth changes by that edge's shift.", "At a charge of −2, with one unpaired electron and 94% of the atoms' spin on four O and four Ag, it has 4 O at 1.92 Å, where As had 4 O at 1.69 Å. At a charge of −1, with two unpaired electrons and 91% of the atoms' spin on four Ag and four O, it has 4 O at 1.91 Å, where As had 4 O at 1.69 Å, and 4 Ag atoms have moved 0.6 to 0.8 Å towards the defect's site. At a charge of 0, with one unpaired electron and 81% of the atoms' spin on four Ag and two O, it has 4 O at 1.88 to 1.93 Å, where As had 4 O at 1.69 Å, and 3 Ag atoms have moved 0.8 to 1.0 Å off their sites. At a charge of +1, it has 4 O at 1.89 to 1.93 Å, where As had 4 O at 1.69 Å, and 3 Ag atoms have moved 0.9 to 1.1 Å off their sites.", "By these energies the crystal can't form from O₂ at 1000 K and 1 bar (−1.10 eV for O), so, of the growths that its competing phases allow, the one that needs the least of that gas is taken, whether or not it is the best. These energies put the crystal 55 meV per atom above its competing phases of other formulas, so it is taken as level with them, which narrows the chemical potentials' range or fixes them.", "At a charge of −1 the defect can capture a hole from the valence-band top, which frees 1.77 eV. The atoms then move, by 8.8 amu^½ Å in mass-weighted distance, and give 0.61 eV to phonons, so the emission peaks at 1.16 eV. Of that relaxation, 0.35 eV is the correction for the cell's size, mostly for the ions' polarisation beyond it. The motion and its forces are only those within the cell. By the forces that set off that motion, the phonons' mean energy is 36 meV, and so the Huang–Rhys factor is 17. That makes the band 0.35 eV wide at half its height in the cold, and 0.45 eV at 300 K. The two states' parabolas cross 0.55 eV up, which is the classical barrier to capture without light. Any error in HSE06's gap passes into these energies. Stiff modes rule the phonons' mean energy, and far softer ones the atoms' motion, so that Huang–Rhys factor can't be trusted. The hole is taken from its band's edge, though by this method it first traps itself in this crystal, by 0.86 eV, which would lower the zero-phonon line by as much. In our tests in GaN, this method's emission peaks were 0.15 to 0.9 eV too low.", "The spin isn't settled, since with three unpaired electrons the charge of 0 lies only about 0.05 eV higher than with one; and with no unpaired electrons the charge of −1 lies only about 0.01 eV higher than with two.", "At a charge of +1, but for the move of the valence-band top to HSE06's, holes are bound hardly more deeply than in the perfect crystal, if at all, and may lie on the host. So that charge isn't counted. The closed shell at a charge of −3 didn't come out stable, but may be, since in r²SCAN the size correction and the valence-band top's move to HSE06's come to over two thirds of its level's height. Whether a charge more positive than 0 is stable isn't known, since that turns on an energy that this method can't give.", "These numbers aren't settled, and are only for information. With the Fermi level at the valence-band top, the formation energy came out at 5.47 eV at a charge of +1. Counted from the valence-band top, the runs put the level (+1/0) at 0.74 eV.", "No growth is in equilibrium with so unstable a crystal. Its own atoms' chemical potentials are on average 0.06 eV higher than those that are used, and one element's may be many times that, which would shift the formation energies, but not the levels.", "The size correction reaches 3.6 eV, so the energy at a charge of −2 and −3 is less sure. Each charge's spin was chosen at a k-point that splits degenerate levels, and in PBEsol unless another came close there, so a higher one may be the true one. This Mg has no valence electron left to give once the defect's charge is −3, so at +1 the further holes are on the host's atoms. Only the nearest neighbours are listed, so longer bonds may be left out. HSE06 often makes so wide a gap too narrow, by a few tenths of an eV or, in the widest, by over 2 eV, so levels may lie further from one edge or both than is given, and one just inside the true gap may be missed. The edges' error also passes into the formation energies of charged states, and of those with a shallow or localised carrier."], "on_the_method": {"known_error": "This sort of defect wasn't checked systematically, but donors' levels deeper than 0.1 eV were 0.4 eV from measured ones on average, and anion vacancies' 0.6 eV; formation energies were 0.5 eV off for Schottky and Frenkel pairs, nearly all in halides, and a like calculation of neutral oxygen vacancies was 0.8 eV off."}}, "run_times": {"this_property": ["Our DFT code, r²SCAN single point (7 atoms, 72 k-points): 6 s on 4 vCPUs (AMD EPYC).", "Our DFT code, HSE06 single point with band energies (7 atoms, 5×5×5 k-mesh, bands at 1 k-point): 24 s on 16 vCPUs (AMD EPYC).", "Our DFT code, r²SCAN single point with band energies (7 atoms, 6×6×6 k-mesh, bands at 4 k-points): 8 s on 4 vCPUs (AMD EPYC).", "Our DFT code, r²SCAN DFPT Γ-point phonons, permittivity and Born charges with their ground state (7 atoms, 5×5×5 k-mesh, further k-points of its own for the field's response): 15 s on 16 vCPUs (AMD EPYC).", "pydefect, finite-size charge corrections, 20 runs: 2 to 3 s each on 4 vCPUs (AMD EPYC), summing to 45 s.", "Its runs, timed or not, include those on the perfect crystal, and any on an element, but not those behind its hull of competing phases."]}}